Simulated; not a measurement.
{"formula": "Na3Ca3AlP4", "space_group": "P6_3mc", "property": "elastic stiffness", "method": {"name": "r²SCAN, from the stresses under strains of about 1% with the atoms relaxed, at 0 K", "program": "dft", "known_error": "In our tests of r²SCAN on semiconductors and insulators without moments, the bulk modulus was typically 6% from the measured one (167 crystals), and the shear modulus 4%, mostly too high (57)."}, "notes": ["The constants are the independent ones, in Voigt's notation, with x along a and y in the plane of a and b.", "The first three moduli are a polycrystal's, as Hill's means of Reuss's and Voigt's bounds, and they give the sound speeds and the Debye temperature. The hydrostatic bulk modulus is a single crystal's, in the limit of zero pressure. The minimum conductivity is Cahill's estimate of what vibrations alone would carry in the same solid fully disordered, at high temperature, and isn't the crystal's.", "An elastically stable crystal can still have unstable vibrations.", "The remaining notes are on the crystal's structure and ground state.", "The gap in r²SCAN is typically 20 to 30% too narrow, by our tests."], "structure": {"cell": {"a": 9.158, "c": 7.025}, "sites": [["Na", "6c", 0.1357, 0.8643, 0], ["Ca", "6c", 0.474, 0.526, 0.3301], ["Al", "2b", "1/3", "2/3", 0.7096], ["P", "2b", "1/3", "2/3", 0.0546], ["P", "6c", 0.1919, 0.8081, 0.603]], "relaxed_in": "r²SCAN", "starting_structure": "a measured one from the Crystallography Open Database"}, "values": {"bulk_modulus_GPa": 44.9, "shear_modulus_GPa": 26.4, "young_modulus_GPa": 66.3, "poisson_ratio": 0.25, "elastically_stable": true, "elastic_constants_GPa": {"C11": 80.6, "C12": 31.6, "C13": 21.3, "C33": 94.8, "C44": 24.3}, "density_g_per_cm3": 2.21, "hydrostatic_bulk_modulus_GPa": 44.9, "bulk_modulus_bounds_GPa": [44.9, 44.9], "shear_modulus_bounds_GPa": [26.1, 26.7], "universal_anisotropy_index": 0.12, "bulk_over_shear_modulus": 1.7, "young_moduli_along_x_y_z_GPa": [66.3, 66.3, 86.7], "linear_compressibilities_along_x_y_z_per_TPa": [7.55, 7.55, 7.15], "longitudinal_sound_speed_km_per_s": 6.02, "transverse_sound_speed_km_per_s": 3.46, "mean_sound_speed_km_per_s": 3.84, "debye_temperature_K": 401, "minimum_lattice_thermal_conductivity_W_per_m_K": 0.88}, "measured": ["Measured on Na3Ca3AlP4 (phase not stated): density 2.21 g/cm³ (200 K, hexagonal, X-ray density)."], "ground_state": {"method": "r²SCAN", "program": "dft", "energy_above_hull_meV_per_atom": 0, "magnetic_order": "none"}, "run_times": {"this_property": ["r²SCAN relaxation in a fixed cell for the elastic constants, 5 runs (22 atoms, 4×4×4 k-mesh): from 42 s to 11 min (both of those: 4 steps) on 4 vCPUs, summing to 21 min."]}}